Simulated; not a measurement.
{"formula": "Mg2Rh3Sn2", "space_group": "R-3m", "property": "electric field gradients and quadrupole couplings", "method": {"name": "r²SCAN", "program": "dft", "known_error": "In our tests on 74 crystals, 83 quadrupole couplings of various elements lay typically 10% from the measured ones, and within 25% four times in five, though small ones can be far off."}, "notes": ["The gradients are for atoms at rest. Vzz is the tensor's principal value of largest size. A coupling is the size of eQVzz/h, for the isotope's tabulated quadrupole moment Q (Stone, IAEA, INDC(NDS)-0833, 2021). A site's number counts its element's sites in the structure's order.", "Spin–orbit coupling is left out, which can move the gradients at and beside Sn. In our tests it moved some heavy elements' by next to nothing, and Bi's in Bi₂Se₃ by over half."], "caution": "Some of these results are doubtful; see the notes after them.", "structure": {"cell": {"a": 4.49, "c": 21.172}, "sites": [["Mg", "6c", 0, 0, 0.1309], ["Rh", "3a", 0, 0, 0], ["Rh", "6c", 0, 0, 0.2609], ["Sn", "6c", 0, 0, 0.3894]], "relaxed_in": "r²SCAN", "starting_structure": "a calculated one from the Alexandria database"}, "values": {"sites": {"Mg": {"Vzz_1e21_V_per_m2": -1.36, "asymmetry": 0.0, "Vzz_axis": "along c (towards a neighbouring Rh)", "isotope": "25Mg", "quadrupole_coupling_size_MHz": 6.52, "highest_NQR_line_MHz": 1.96}, "Rh1": {"Vzz_1e21_V_per_m2": null}, "Rh2": {"Vzz_1e21_V_per_m2": null}, "Sn": {"Vzz_1e21_V_per_m2": 14.4, "asymmetry": 0.0}}}, "ground_state": {"method": "r²SCAN", "program": "dft", "energy_above_hull_meV_per_atom": 65, "magnetic_order": "none"}, "notes_on_the_results": {"notes": ["In 10²¹ V/m², Vzz comes out as +0.07 (asymmetry 0.00) at Rh1 and −0.22 (asymmetry 0.00) at Rh2. That isn't given as a value, since it changes much with the k-points.", "At Sn, a coarser mesh of k-points may change the gradient by up to a quarter, or by 0.04 × 10²¹ V/m² where it is small.", "The remaining notes are on the crystal's structure and ground state.", "The crystal lies 65 meV per atom above another structure of this formula, one from OQMD in space group R3m."]}, "run_times": {"this_property": ["r²SCAN single point with electric field gradients (7 atoms, 4,000 k-points): 10 s on 16 vCPUs (AMD EPYC).", "r²SCAN single point with electric field gradients (7 atoms, 1,568 k-points): 40 s on 4 vCPUs (Intel Xeon).", "Together these used 5.3 vCPU-minutes."]}}